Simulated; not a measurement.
{"formula": "Cs2YbCdBi2", "space_group": "P-4m2", "property": "relaxed structure and formation energy", "method": {"name": "r²SCAN+rVV10", "program": "our DFT code", "known_error": "On compounds with a large volume per atom in our tests, it missed measured formation enthalpies by 0.06 eV per atom and volumes by 1.7% on average. Its competing phases and elements may have used any of our builds. Put on one zero, their energies agreed within 0.13 meV per atom in nine of ten, but about one magnetic run in fifty ended in another state."}, "notes": ["A learned potential took the relaxation's first steps, and DFT finished it. No distortion of lower symmetry was looked for, except any that an order of spins or orbitals brings, so the crystal may be unstable against one.", "The hull is built from a list of measured and predicted phases of these elements, in the same method. Most of those were relaxed by a learned potential and then loosely by DFT, which in a few left the potential's cell as it was.", "Without spin–orbit coupling, which lowers free atoms of Tl, Pb, Bi and Po, the cohesive energy is too high.", "The formation energy is relative to bcc Cs, fcc Yb, hcp Cd and rhombohedral Bi.", "Our list of phases has no other structure of this formula, so none was compared.", "r²SCAN binds trivalent Yb too weakly, by about 0.6 eV for each Yb atom beyond its usual error, and divalent YbCl₂ by 0.4, in our tests against measurement."], "caution": "Some of these results are doubtful; see the notes after them.", "values": {"formation_energy_eV_per_atom": -0.699, "energy_above_hull_meV_per_atom": 0, "cohesive_energy_eV_per_atom": 2.4, "band_gap_eV": 0.08, "gap_is_direct": false, "least_direct_gap_eV": 0.1, "density_g_per_cm3": 6.72, "volume_Å3_per_atom": 39.93, "magnetic_order": "none", "formation_energy_with_spin_orbit_eV_per_atom": -0.681, "band_gap_with_spin_orbit_eV": 0.0, "states_at_fermi_level_with_spin_orbit_per_eV_per_atom": 0.39, "dimensions_of_bonding": 3, "is_polar": false, "nearest_neighbours_Å": {"Cd–Bi": 3.11, "Yb–Bi": 3.11, "Cs–Bi": 3.92}, "neighbours": {"Cs": "5 Bi (4 at 3.92 and 1 at 4.08 Å), 2 Yb at 4.14 Å, 2 Cd at 4.14 Å and 4 Cs at 4.47 Å", "Yb": "4 Bi at 3.11 Å, 4 Cd at 3.63 Å and 4 Cs at 4.14 Å", "Cd": "4 Bi at 3.11 Å, 4 Yb at 3.63 Å and 4 Cs at 4.14 Å", "Bi": "2 Yb at 3.11 Å, 2 Cd at 3.11 Å and 5 Cs (4 at 3.92 and 1 at 4.08 Å)"}, "lowest_mixture_of_other_formulas": [{"formula": "Cs4CdBi2", "space_group": "R-3m", "share_of_atoms": 0.43, "formation_energy_eV_per_atom": -0.51, "structure_is_from": "OQMD"}, {"formula": "Yb4Bi3", "space_group": "I-43d", "share_of_atoms": 0.286, "formation_energy_eV_per_atom": -1.065, "structure_is_from": "the Materials Project"}, {"formula": "CsCdBi", "space_group": "P4/nmm", "share_of_atoms": 0.263, "formation_energy_eV_per_atom": -0.449, "structure_is_from": "OQMD"}, {"formula": "YbCd6", "space_group": "I23", "share_of_atoms": 0.021, "formation_energy_eV_per_atom": -0.234, "structure_is_from": "the Materials Project"}], "energy_above_that_mixture_meV_per_atom": -52}, "structure": {"cell": {"a": 5.133, "c": 9.095}, "sites": [["Cs", "2g", 0, 0.5, 0.357], ["Yb", "1a", 0, 0, 0], ["Cd", "1b", 0.5, 0.5, 0], ["Bi", "2g", 0, 0.5, 0.8059]], "relaxed_in": "r²SCAN+rVV10", "before_relaxation": {"source": "a calculated one from the Open Quantum Materials Database", "space_group": "P-4m2", "cell": {"a": 5.193, "c": 9.247}, "sites": [["Cs", "2g", 0, 0.5, 0.3511], ["Yb", "1a", 0, 0, 0], ["Cd", "1b", 0.5, 0.5, 0], ["Bi", "2g", 0, 0.5, 0.8052]]}}, "notes_on_the_results": {"notes": ["The values with spin–orbit coupling rest on a further run, with no atom moved. All the others leave it out. In our tests on six compounds, our DFT code and VASP differed by 0.01 eV per atom on average in the coupling's effect on the formation energy. The states at the Fermi level that it has with the coupling are averaged over about 0.1 eV. The states at the Fermi level with the coupling are only rough, and may be far too few, since their tetrahedra aren't corrected for the bands' curvature.", "With a gap as narrow as this crystal's, r²SCAN+rVV10 can put the wrong valley lowest, as it does in Ge.", "The relaxed crystal is itself among the listed phases, one from OQMD.", "No lower state came from starting with parallel spins. The first, coarse run had moments, which died in the relaxation.", "The band gap is indirect, from a point near k = (0.15, 0.15, 0.07) to Γ. At their nearest, the two edges' k-points lie 0.26 Å⁻¹ apart. The least direct gap lies at Γ. r²SCAN puts ytterbium's filled 4f states too high, so the real gap may be much wider than r²SCAN's. Here k is in the reciprocal axes of the conventional cell.", "With spin–orbit coupling any gap is at most 0.01 eV."]}, "run_times": {"relaxation_and_ground_state": ["The learned potential PET-MAD, first guess at the structure, which DFT may not use (6 atoms): 15 s on 4 vCPUs (AMD EPYC).", "Our DFT code, r²SCAN+rVV10 single point, 5 runs (6 atoms): from 7 s (128 k-points) to 11 s (36 k-points, spin-polarised) on 4 vCPUs (AMD EPYC), summing to 47 s.", "Our DFT code, r²SCAN+rVV10 relaxation, 3 runs (6 atoms): from 10 s (384 k-points, 2 steps) to 22 s (150 k-points, spin-polarised, 6 steps) on 16 vCPUs, summing to 43 s.", "Our DFT code, r²SCAN+rVV10 single point with band energies (6 atoms, 192 k-points, bands at 109 k-points): 7 s on 16 vCPUs (AMD EPYC).", "Our DFT code, r²SCAN+rVV10 single point with band energies (6 atoms, 192 k-points, bands at 14 k-points): 8 s on 4 vCPUs (AMD EPYC).", "Our DFT code, r²SCAN+rVV10+SOC single point with band energies (6 atoms, 128 k-points, bands at 14 k-points): 9 s on 16 vCPUs (AMD EPYC).", "Our DFT code, r²SCAN+rVV10+SOC single point with density of states (6 atoms, 72 k-points, 576-point k-mesh for the density of states): 61 s on 16 vCPUs (AMD EPYC).", "Together these used 37 vCPU-minutes."]}}